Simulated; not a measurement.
{"formula": "La2CoFeO6", "space_group": "R-3", "property": "surface energy and band edges", "of": {"face": "(1 1 -2 0)", "termination": "2 O, with O at 0.89 Å beneath it as cut"}, "method": {"name": "r²SCAN+U (U = 2.3 eV on Co and 2.5 eV on Fe) on a slab, with HSE06 for the band edges that are marked so", "program": "dft", "known_error": "Magnets with a gap are untested, and on ten faces of other crystals ionisation energies were on average 0.8 eV too low in r²SCAN and 0.4 eV off in HSE06, and up to 1.7 and 1.1 too low. No slab in those tests had a U."}, "notes": ["The slab was started in the crystal's magnetic order, and no other was tried at the face.", "The band edges are the crystal's own, and leave out the face's states in the gap.", "The moments are sizes, for each element's outermost atoms, however deep those lie. Each is within a sphere whose radius is about 0.4 of its atom's shortest bond, so a change in that bond at the face changes the value by that alone.", "The cut breaks 14.3 La–O (2.43 to 2.75 Å), 4.8 Co–O (1.93 Å) and 4.8 Fe–O (1.99 Å) bonds per nm², for the two new faces together.", "With a U, the d or f electrons at a face may have several states, and no other was sought.", "The slab is bare and stoichiometric. A learned potential (PET-OMat) chose its cut and starting positions, from which r²SCAN+U relaxed it, with its middle held. A reconstruction may have been missed.", "The remaining notes are on the crystal's structure and ground state.", "In our tests on oxides, the gap in r²SCAN with a U missed measured ones by 0.5 eV on average, and was about as often too wide as too narrow.", "r²SCAN+U can choose the wrong magnetic order, or give one to a crystal that really has none."], "caution": "Some of these results are doubtful; see the notes after them.", "values": {"surface_energy_J_per_m2": 1.3, "ionisation_energy_eV": 6.05, "electron_affinity_eV": 3.98, "ionisation_energy_hse06_eV": 6.66, "electron_affinity_hse06_eV": 3.63, "gap_at_face_eV": 1.91, "filled_surface_states_above_valence_top_eV": 0.15, "tensile_surface_stress_averaged_over_directions_N_per_m": 1.3, "outer_atoms_move_out_from_slab_middle_A": {"O": -0.23}, "moment_within_spheres_of_topmost_atoms_μB": {"Fe": 3.75}, "their_moment_within_spheres_in_the_crystal_μB": {"Fe": 3.91}}, "structure": {"cell": {"a": 5.506, "c": 13.234}, "sites": [["La", "6c", 0, 0, 0.2491], ["Co", "3a", 0, 0, 0], ["Fe", "3b", 0, 0, 0.5], ["O", "18f", 0.0061, 0.4447, 0.7491]], "relaxed_in": "r²SCAN+U (U = 2.3 eV on Co and 2.5 eV on Fe)", "starting_structure": "a calculated one from the Open Quantum Materials Database", "slab": {"atoms": 60, "thickness_A": 16.5, "surface_cell": {"a": 5.44, "b": 7.74, "gamma": 91.0}}}, "ground_state": {"method": "r²SCAN+U", "program": "dft", "energy_above_hull_meV_per_atom": 0, "magnetic_order": "ferromagnetic"}, "notes_on_the_results": {"notes": ["The band edges in HSE06 rest on its gap for the crystal, of 3.03 eV. If this gap lies between the filled and the empty d levels of Co, HSE06 may overstate it, since in pyrite it sets such levels over 1 eV farther apart than GW does (Zhang and Jiang, 2021, Front. Chem. 9, 747972).", "The surface stress isn't converged with thickness: a thinner slab gives 0.6 N/m."]}, "run_times": {"this_property": ["The learned potential PET-OMat, first guess at the structure, which DFT may not use (10 atoms): 10 s on 4 vCPUs (Intel Xeon).", "The learned potential PET-OMat, screening and relaxations of candidate slabs, 3 runs (at most 96 atoms): from 1.7 min (1 face) to 3.5 min (13 faces) on 16 vCPUs (AMD EPYC), summing to 7.0 min.", "r²SCAN+U relaxation in a fixed cell, 8 runs (spin-polarised, cell with vacuum): from 64 s (40 atoms, 9 k-points, 7 steps) to 11 min (100 atoms, 15 k-points, 9 steps) on 16 vCPUs (AMD EPYC), summing to 28 min.", "r²SCAN+U single point, 18 runs (spin-polarised): from 18 s (40 atoms, 6 k-points, cell with vacuum) to 10 min (50 atoms, 100 k-points, cell with vacuum) on 16 vCPUs, summing to 48 min.", "r²SCAN+U single point, 3 runs (10 atoms, spin-polarised): from 39 s (96 k-points) to 42 s (108 k-points) on 4 vCPUs (Intel Xeon), summing to 2.0 min.", "r²SCAN+U single point with band energies, 4 runs (spin-polarised, cell with vacuum): from 2.3 min (60 atoms, 12 k-points, bands at 29 k-points) to 9.7 min (100 atoms, 12 k-points, bands at 22 k-points) on 16 vCPUs, summing to 24 min.", "r²SCAN+U single point with band energies (10 atoms, 4×4×4 k-mesh, bands at 1 k-point, spin-polarised): 34 s on 4 vCPUs (Intel Xeon).", "HSE06 single point with band energies (10 atoms, 4×4×4 k-mesh, bands at 3 k-points, spin-polarised): 39 s on 16 vCPUs (AMD EPYC).", "HSE06 single point, 4 runs (6 k-points, spin-polarised, cell with vacuum): from 4.0 min (40 atoms) to 10 min (60 atoms) on 16 vCPUs (AMD EPYC), summing to 27 min.", "Together these used 36 vCPU-hours.", "These runs were for 5 cuts of its faces together."]}}